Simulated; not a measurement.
{"formula": "ScMgIrZn", "space_group": "F-43m", "property": "relaxed structure and formation energy", "method": {"name": "r²SCAN", "program": "our DFT code", "known_error": "On alloys and other crystals with few anions or none in our tests, it missed measured formation enthalpies by 0.05 eV per atom and volumes by 1.5% on average. Its competing phases and elements may have used any of our builds. Put on one zero, their energies agreed within 0.13 meV per atom in nine of ten, but about one magnetic run in fifty ended in another state."}, "notes": ["A learned potential took the relaxation's first steps, and DFT finished it. No distortion of lower symmetry was looked for, except any that an order of spins or orbitals brings, so the crystal may be unstable against one.", "The values with spin–orbit coupling rest on a further run, with no atom moved. All the others leave it out. In our tests on six compounds, our DFT code and VASP differed by 0.01 eV per atom on average in the coupling's effect on the formation energy.", "The hull is built from a list of measured and predicted phases of these elements, in the same method. Most of those were relaxed by a learned potential and then loosely by DFT, which in a few left the potential's cell as it was.", "In our tests the cohesive energies of 22 transition metals missed by 0.4 eV per atom on average, and a compound carries its elements' errors in proportion.", "The states at the Fermi level are averaged over about 0.1 eV.", "The formation energy is relative to hcp Sc (ferromagnetic in r²SCAN, unlike the real metal; the moments lower that metal by about 40 meV per Sc atom), hcp Mg, fcc Ir and hcp Zn.", "Our list of phases has no other structure of this formula, so none was compared."], "structure": {"cell": {"a": 6.407}, "sites": [["Sc", "4a", 0, 0, 0], ["Mg", "4b", 0.5, 0.5, 0.5], ["Ir", "4c", 0.25, 0.25, 0.25], ["Zn", "4d", 0.75, 0.75, 0.75]], "relaxed_in": "r²SCAN", "before_relaxation": {"source": "a calculated one from the Alexandria database", "space_group": "F-43m", "cell": {"a": 6.457}, "sites": [["Sc", "4a", 0, 0, 0], ["Mg", "4b", 0.5, 0.5, 0.5], ["Ir", "4c", 0.25, 0.25, 0.25], ["Zn", "4d", 0.75, 0.75, 0.75]]}}, "values": {"formation_energy_eV_per_atom": -0.552, "energy_above_hull_meV_per_atom": 82, "cohesive_energy_eV_per_atom": 4.14, "band_gap_eV": 0.0, "states_at_fermi_level_per_eV_per_atom": 0.52, "unenhanced_sommerfeld_coefficient_mJ_per_K2_per_mol_of_atoms": 1.24, "density_g_per_cm3": 8.25, "volume_Å3_per_atom": 16.44, "magnetic_order": "none", "formation_energy_with_spin_orbit_eV_per_atom": -0.542, "band_gap_with_spin_orbit_eV": 0.0, "states_at_fermi_level_with_spin_orbit_per_eV_per_atom": 0.54, "dimensions_of_bonding": 3, "is_polar": false, "nearest_neighbours_Å": {"Mg–Ir": 2.77, "Sc–Ir": 2.77, "Sc–Zn": 2.77}, "neighbours": {"Sc": "4 Ir at 2.77 Å, 4 Zn at 2.77 Å and 6 Mg at 3.20 Å", "Mg": "4 Ir at 2.77 Å, 4 Zn at 2.77 Å and 6 Sc at 3.20 Å", "Ir": "4 Sc at 2.77 Å, 4 Mg at 2.77 Å and 6 Zn at 3.20 Å", "Zn": "4 Sc at 2.77 Å, 4 Mg at 2.77 Å and 6 Ir at 3.20 Å"}, "lowest_mixture_of_other_formulas": [{"formula": "ScIr", "space_group": "Pm-3m", "share_of_atoms": 0.38, "formation_energy_eV_per_atom": -1.122, "structure_is_from": "the Materials Project"}, {"formula": "Mg2IrZn3", "space_group": "R-3m", "share_of_atoms": 0.261, "formation_energy_eV_per_atom": -0.386, "structure_is_from": "Alexandria"}, {"formula": "ScMgZn2", "space_group": "Fm-3m", "share_of_atoms": 0.239, "formation_energy_eV_per_atom": -0.33, "structure_is_from": "the Materials Project"}, {"formula": "Mg44Ir7", "space_group": "F-43m", "share_of_atoms": 0.12, "formation_energy_eV_per_atom": -0.228, "structure_is_from": "the Materials Project"}], "energy_above_that_mixture_meV_per_atom": 82}, "notes_on_the_results": {"notes": ["No lower state came from starting with parallel or opposed spins."]}, "run_times": {"relaxation_and_ground_state": ["The learned potential PET-MAD, first guess at the structure, which DFT may not use (4 atoms): 11 s on 4 vCPUs (AMD EPYC).", "Our DFT code, r²SCAN single point, 7 runs: from 6 s (4 atoms, 8×8×8 k-mesh, light settings) to 25 s (8 atoms, 256 k-points, spin-polarised, light settings) on 4 vCPUs, summing to 85 s.", "Our DFT code, r²SCAN relaxation, 2 runs (4 atoms, 4 steps): 11 s (8×8×8 k-mesh) and 22 s (15×15×15 k-mesh) on 4 vCPUs (AMD EPYC).", "Our DFT code, r²SCAN single point with band energies (4 atoms, 9×9×9 k-mesh, bands at 132 k-points): 11 s on 4 vCPUs (AMD EPYC).", "Our DFT code, r²SCAN single point with density of states (4 atoms, 13×13×13 k-mesh): 12 s on 4 vCPUs (Intel Xeon).", "Our DFT code, r²SCAN+SOC single point with density of states (4 atoms, 13×13×13 k-mesh): 15 s on 16 vCPUs (AMD EPYC).", "Together these used 14 vCPU-minutes."]}}